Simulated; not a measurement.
{"formula": "TaFeIrAl", "space_group": "F-43m", "property": "relaxed structure and formation energy", "method": {"name": "r²SCAN", "program": "dft", "known_error": "On magnetic metals in our tests, it missed measured formation enthalpies by 0.08 eV per atom and volumes by 2% on average. Its competing phases and elements may have used any of our builds. Put on one zero, their energies agreed within 0.13 meV per atom in nine of ten, but about one magnetic run in fifty ended in another state."}, "notes": ["A learned potential took the relaxation's first steps, and DFT finished it. No distortion of lower symmetry was looked for, except any that an order of spins or orbitals brings, so the crystal may be unstable against one.", "The values with spin–orbit coupling rest on a further run, with no atom moved and the spins started along c. All the others leave it out.", "The hull is built from a list of measured and predicted phases of these elements, in the same method. Most of those were relaxed by a learned potential and then loosely by DFT, which in a few left the potential's cell as it was.", "In our tests the cohesive energies of 22 transition metals missed by 0.4 eV per atom on average, and a compound carries its elements' errors in proportion.", "The states at the Fermi level are averaged over about 0.1 eV.", "Our list of phases has no other structure of this formula, so none was compared.", "r²SCAN puts the magnetic metals Cr, Fe and Co too low in energy beside many of their compounds, so one that has been made can seem unstable, most of all where that element is among its competing phases. In our tests, the formation energies of CoSb, Co₂P, Zr₂Co, HfCo₂, FeGe, FeSi and Cr₃Si lay about 0.1 to 0.2 eV per atom above measured ones, but those of Pt's alloys with Cr or Fe (CrPt₃, FePt, FePt₃ and Fe₃Pt) lay about as far below.", "r²SCAN can give a metal moments that are too large, or that the real one lacks, and can choose the wrong order."], "caution": "Some of these results are doubtful; see the notes after them.", "structure": {"cell": {"a": 6.111}, "sites": [["Ta", "4a", 0, 0, 0], ["Fe", "4c", 0.25, 0.25, 0.25], ["Ir", "4d", 0.75, 0.75, 0.75], ["Al", "4b", 0.5, 0.5, 0.5]], "relaxed_in": "r²SCAN", "before_relaxation": {"source": "a calculated one from the Open Quantum Materials Database", "space_group": "F-43m", "cell": {"a": 6.122}, "sites": [["Ta", "4a", 0, 0, 0], ["Fe", "4c", 0.25, 0.25, 0.25], ["Ir", "4d", 0.75, 0.75, 0.75], ["Al", "4b", 0.5, 0.5, 0.5]]}}, "values": {"formation_energy_eV_per_atom": -0.616, "energy_above_hull_meV_per_atom": 0, "cohesive_energy_eV_per_atom": 6.45, "band_gap_eV": 0.0, "states_at_fermi_level_per_eV_per_atom": 0.28, "unenhanced_sommerfeld_coefficient_mJ_per_K2_per_mol_of_atoms": 0.65, "density_g_per_cm3": 13.27, "volume_Å3_per_atom": 14.26, "magnetic_order": "antiferromagnetic", "kind_of_order_is_decided_in_this_method": true, "net_moment_μB_per_formula_unit": 0.0, "formation_energy_with_spin_orbit_eV_per_atom": -0.621, "band_gap_with_spin_orbit_eV": 0.0, "states_at_fermi_level_with_spin_orbit_per_eV_per_atom": 0.28, "dimensions_of_bonding": 3, "is_polar": false, "nearest_neighbours_Å": {"Fe–Al": 2.65, "Ta–Fe": 2.65, "Ta–Ir": 2.65}, "neighbours": {"Ta": "4 Fe at 2.65 Å, 4 Ir at 2.65 Å and 6 Al at 3.06 Å", "Fe": "4 Ta at 2.65 Å, 4 Al at 2.65 Å and 6 Ir at 3.06 Å", "Ir": "4 Ta at 2.65 Å, 4 Al at 2.65 Å and 6 Fe at 3.06 Å", "Al": "4 Fe at 2.65 Å, 4 Ir at 2.65 Å and 6 Ta at 3.06 Å"}, "lowest_mixture_of_other_formulas": [{"formula": "TaIr3Al2", "space_group": "P4/mmm", "share_of_atoms": 0.45, "formation_energy_eV_per_atom": -0.958, "structure_is_from": "Alexandria"}, {"formula": "Fe2TaAl", "space_group": "Fm-3m", "share_of_atoms": 0.4, "formation_energy_eV_per_atom": -0.289, "structure_is_from": "the Materials Project"}, {"formula": "Ta3Ir", "space_group": "Pm-3n", "share_of_atoms": 0.1, "formation_energy_eV_per_atom": -0.542, "structure_is_by_analogy": true}, {"formula": "Fe", "share_of_atoms": 0.05}], "energy_above_that_mixture_meV_per_atom": -15}, "notes_on_the_results": {"notes": ["The formation energy is relative to bcc Ta, ferromagnetic bcc Fe, fcc Ir and fcc Al.", "In its magnetic order, a distortion strains the crystal by up to 0.4%, which is averaged out in the structure that is given.", "Its electrons could fill whole bands, but these overlap the next by at least 0.90 eV."]}, "run_times": {"relaxation_and_ground_state": ["The learned potential PET-OMat, first guess at the structure, which DFT may not use (4 atoms): 13 s on 4 vCPUs (AMD EPYC).", "r²SCAN single point, 12 runs: from 5 s (4 atoms, 8×8×8 k-mesh, light settings) to 42 s (8 atoms, 768 k-points, spin-polarised) on 4 vCPUs (AMD EPYC), summing to 2.8 min.", "r²SCAN relaxation, 2 runs (4 atoms, 9×9×9 k-mesh, spin-polarised, 4 steps): 12 to 18 s each on 4 vCPUs.", "r²SCAN relaxation, 4 runs (spin-polarised): from 7 s (4 atoms, 16×16×16 k-mesh, 2 steps) to 33 s (16 atoms, 200 k-points, 5 steps) on 16 vCPUs (AMD EPYC), summing to 64 s.", "r²SCAN single point with band energies (8 atoms, 768 k-points, bands at 193 k-points, spin-polarised): 20 s on 16 vCPUs (AMD EPYC).", "r²SCAN single point with density of states (8 atoms, 245 k-points, 1,960-point k-mesh for the density of states, spin-polarised): 10 s on 16 vCPUs (AMD EPYC).", "r²SCAN+SOC single point with density of states (8 atoms, 245 k-points, 1,960-point k-mesh for the density of states): 27 s on 16 vCPUs (AMD EPYC).", "Together these used 46 vCPU-minutes."]}}